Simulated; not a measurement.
{"formula": "Ba2HfSe2S2", "space_group": "I4/mmm", "property": "dielectric response", "method": {"name": "r²SCAN perturbation theory for the field, and r²SCAN+rVV10 finite displacements for the vibrations, at 0 K", "program": "dft"}, "notes": ["In our tests on crystals that have gaps under 1.5 eV and no Pb or Bi, the electronic permittivity was up to 40% off.", "The indices and the reflectance, at normal incidence, hold well below the gap and above the vibrations, and the polarisability is by Clausius and Mossotti's relation. A single permittivity is a mean over directions, and the single index and the reflectance follow from the mean electronic permittivity. The principal indices are listed lowest first, and the birefringence is their spread.", "Tensors have x along a and y in the plane of a and b, and a Born tensor is that of the atom at its site's listed position, with a row for each direction of the field.", "The listed frequencies are harmonic, at Γ and transverse, with each degenerate set given once. Stability away from Γ wasn't calculated.", "The values leave out spin–orbit coupling.", "The remaining notes are on the crystal's structure and ground state.", "With spin–orbit coupling a gap in r²SCAN+rVV10 is usually too narrow, so it needn't be nearer the real one than the gap without."], "caution": "Some of these results are doubtful; see the notes after them.", "structure": {"cell": {"a": 4.939, "c": 16.352}, "sites": [["Ba", "4e", 0, 0, 0.3611], ["Hf", "2a", 0, 0, 0], ["Se", "4e", 0, 0, 0.1644], ["S", "4c", 0, 0.5, 0]], "relaxed_in": "r²SCAN+rVV10", "starting_structure": "a calculated one from the Alexandria database"}, "values": {"static_permittivity": 25.4, "electronic_permittivity": 6.64, "ionic_permittivity": 18.8, "refractive_index": 2.58, "principal_refractive_indices": [2.525, 2.602, 2.602], "birefringence": 0.077, "reflectance_below_the_gap": 0.194, "electronic_polarisability_Å3_per_formula_unit": 31.1, "static_permittivity_tensor": [[29.8, 0, 0], [0, 29.8, 0], [0, 0, 16.6]], "electronic_permittivity_tensor": [[6.77, 0, 0], [0, 6.77, 0], [0, 0, 6.38]], "born_charges_e": [{"site": "Ba", "mean": 2.7, "tensor": [[2.62, 0, 0], [0, 2.62, 0], [0, 0, 2.86]]}, {"site": "Hf", "mean": 6.71, "tensor": [[7.47, 0, 0], [0, 7.47, 0], [0, 0, 5.19]]}, {"site": "Se", "mean": -2.8, "tensor": [[-2.28, 0, 0], [0, -2.28, 0], [0, 0, -3.83]]}, {"site": "S", "mean": -3.26, "tensor": [[-2.15, 0, 0], [0, -5.99, 0], [0, 0, -1.62]]}], "infrared_active_frequencies_cm-1": [69, 75, 101, 124, 141, 202, 355], "permittivity_that_each_adds": [2.22, 5.98, 0.16, 5.85, 3.25, 0.01, 1.3], "other_optical_frequencies_cm-1": [62, 94, 107, 148, 192], "highest_polar_longitudinal_frequency_cm-1": 413}, "ground_state": {"method": "r²SCAN+rVV10", "program": "dft", "energy_above_hull_meV_per_atom": 0, "magnetic_order": "none"}, "notes_on_the_results": {"notes": ["The least direct gap is only 0.96 eV in r²SCAN+rVV10, whose gaps are usually too narrow, so the electronic permittivity and the figures that grow with it may be too large. In our tests r²SCAN's ε∞ was 7% above measurement in GaAs, but 29% in Cu₂O, whose band edge has d states.", "Of the 18.8 that the ions add to the mean permittivity, 5.98 comes from the vibration at 75 cm⁻¹ (kinetic energy 69% Se and 27% Ba), 5.85 from that at 124 cm⁻¹ (90% S) and 3.25 from that at 141 cm⁻¹ (39% Se, 29% Hf and 24% S). The lowest vibration that adds 0.1 or more is at 69 cm⁻¹ (66% Hf and 25% Ba), and adds 2.22. The polar vibrations' mean frequency, weighted by what each adds and taken over inverse squares, is 94 cm⁻¹.", "The lowest optical vibration's kinetic energy is 92% Ba, and the highest one's 95% S.", "The structure's symmetry forbids piezoelectricity.", "The remaining notes are on the crystal's structure and ground state.", "At its size, the gap in r²SCAN+rVV10 is typically 20 to 40% too narrow, by our tests, and can be under half the real one."], "on_the_method": {"known_error": "In our tests against measurements, in r²SCAN, electronic permittivities over 5, in transition metals' compounds, were typically 16% too high (12 crystals), and static ones from 20 to 40 were 16% off (20, mostly measured at room temperature)."}}, "run_times": {"this_property": ["r²SCAN+rVV10 finite-difference Γ-point phonons with their ground state (7 atoms, 147 k-points): 34 s on 16 vCPUs (AMD EPYC).", "r²SCAN DFPT permittivity and Born charges with their ground state (7 atoms, 147 k-points, further k-points of its own for the field's response): 23 s on 16 vCPUs (AMD EPYC).", "Together these used 15 vCPU-minutes."]}}